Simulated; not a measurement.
{"formula": "Si2ON2", "space_group": "Cmc2_1", "property": "a dopant's or impurity's charge states, levels and formation energy", "of": {"defect": "interstitial Mg"}, "series": ["Guests between the atoms in Si2ON2 (Cmc2_1)", "Mg between the atoms in different crystals"], "results": {"r²SCAN": {"method": {"name": "r²SCAN supercell at one k-point, searched from several starting structures in PBEsol, corrected for its size, and set against HSE06's band edges, with the energies of the states that are stable or nearly so from a larger supercell of 160 atoms", "program": "VASP 6.6.1 for the supercells and the alignment of the band edges, and our DFT code for the host's permittivities, gap in HSE06 and competing phases, with our own scripts for the search, the relaxations and the size correction", "known_error": "As it's run here, against 10 measured levels of interstitials (all in Si or Ge), this method was 0.08 eV off on average, or 7% of the gap (18% at worst), where guessing mid-gap is 27% off. Any that it didn't find in the gap (2) count as at its edge. That passed our mark. The tests of the method as it's run here weren't blind: the calculation, and our rules for which values count, were refined after results on those cases had been seen, though nothing was fitted to them. Formation energies were checked only for 8 interstitial 3d metals in Si, and were 0.43 eV (16%) from measured ones on average, and mostly too low.", "formation_energies": "They are VASP's, all lowered by 0.02 eV, which is our DFT code's difference from it on single points at a charge of +2, each with its own elements. That is because VASP's PAW files here are lighter."}, "values": {"host_band_gap_in_HSE06_eV": 6.62, "stable_charges": [2, 0], "further_charges_may_be_stable": true, "transition_levels": [{"charges": "+2/0", "above_valence_band_eV": 4.32, "below_conduction_band_eV": 2.3}], "formation_energy_with_fermi_level_at_valence_band_top_eV": {"+2": -4.02, "+1": 0.83, "0": 4.61}, "formation_energy_with_fermi_level_in_mid_gap_eV": 2.6, "growth_for_these_energies": {"favours_the_defect": "most", "chemical_potentials_from_elements_at_0_K_eV": {"Mg": -1.45}, "in_equilibrium_with": ["elemental Si", "solid Si₃N₄ from the Materials Project", "solid Mg₂SiO₄ from the Materials Project"]}}, "bader_charges": {"method": "Bader's partition of r²SCAN's density in our DFT code, on VASP's structures and spins, in units of e. They are usually much smaller than formal charges.", "by_the_cell's_charge": {"+2": {"guest": 1.77, "nearest_neighbours": [{"element": "O", "count": 3, "mean_charge": -1.71, "in_the_perfect_crystal": -1.7}, {"element": "N", "count": 2, "mean_charge": -2.43, "in_the_perfect_crystal": -2.41}]}, "0": {"guest": 1.75, "nearest_neighbours": [{"element": "O", "count": 3, "mean_charge": -1.71, "in_the_perfect_crystal": -1.7}, {"element": "N", "count": 2, "mean_charge": -2.41, "in_the_perfect_crystal": -2.41}]}, "−2": {"guest": 1.75, "nearest_neighbours": [{"element": "O", "count": 3, "mean_charge": -1.72, "in_the_perfect_crystal": -1.7}, {"element": "N", "count": 1, "mean_charge": -2.4, "in_the_perfect_crystal": -2.41}]}, "−3": {"guest": 1.72, "nearest_neighbours": [{"element": "O", "count": 1, "mean_charge": -1.68, "in_the_perfect_crystal": -1.7}, {"element": "N", "count": 3, "mean_charge": -2.43, "in_the_perfect_crystal": -2.41}]}, "−4": {"guest": 1.71, "nearest_neighbours": [{"element": "O", "count": 1, "mean_charge": -1.69, "in_the_perfect_crystal": -1.7}, {"element": "N", "count": 3, "mean_charge": -2.42, "in_the_perfect_crystal": -2.41}]}}}, "second_code": {"method": "Our DFT code repeated the stable states in r²SCAN as single points on VASP's structures and spins, with its own PAW files and its own energies of the elements. It then searched each for a lower electronic state, with the spin free and the atoms held. The structures, the band edges, any change in a larger supercell and any hydrogen-like estimate are taken from the first calculation, so those aren't checked.", "levels_above_valence_band": {"(+2/0)": {"VASP_eV": 4.32, "dft_eV": 4.34, "difference_as_percent_of_the_gap": 0.4}}, "formation_energy_from_the_elements_in_mid_gap": {"VASP_eV": 1.17, "dft_eV": 1.14, "difference_as_percent": -2.1}, "search_by_charge": {"+2": "It found no state more than 0.05 eV lower.", "0": "It found no state more than 0.05 eV lower.", "−2": "It found no state more than 0.05 eV lower.", "−3": "It found no state more than 0.05 eV lower.", "−4": "It found no state more than 0.05 eV lower."}}, "g0w0": {"method": "Our DFT code ran G₀W₀ from r²SCAN, without spin–orbit coupling, on the host's own cell, with a k-mesh of 3×3×3, and on the defect's closed shells, with the supercell's 80 sites and one k-point. A closed shell's quasiparticle gives the level with the atoms held, and our own code corrects that for the cell's size, taking its charge as a point. VASP's energy of the relaxation that follows is added where an electron leaves, and subtracted where one arrives. A level that takes several electrons at once is the mean of its steps. These levels weren't converged in the cell's size or checked against measurements, and a d or f level can depend strongly on the functional from which G₀W₀ starts.", "host's_gap_eV": 7.62, "levels": {"(+2/0)": {"r²SCAN's_level_as_percent_of_HSE06's_gap": 65, "G₀W₀'s_level_above_its_valence_band_eV": 4.81, "as_percent_of_its_gap": 63, "steps": [{"from_charge": 2, "to_charge": 1, "G₀W₀'s_level_with_the_atoms_held_eV": 6.32, "r²SCAN's_relaxation_energy_eV": 0.8, "change_in_a_larger_supercell_eV": -0.03}, {"from_charge": 0, "to_charge": 1, "G₀W₀'s_level_with_the_atoms_held_eV": 2.19, "r²SCAN's_relaxation_energy_eV": 1.91, "change_in_a_larger_supercell_eV": 0.03}]}}}}, "HSE06": {"method": {"name": "HSE06 supercell at one k-point, with the atoms relaxed from where r²SCAN left them after a search in PBEsol, and corrected for its size, with r²SCAN's changes of energy in a larger supercell of 160 atoms", "program": "Our DFT code, after the semilocal runs in VASP 6.6.1, with our own scripts for the search, the relaxations and the size correction", "known_error": "As it's run here, against 9 measured levels of interstitials (all in Si or Ge), this method was 0.13 eV off on average, or 12% of the gap (28% at worst), where guessing mid-gap is 26% off. Any that it didn't find in the gap (2) count as at its edge. That missed our pass mark, since it lacked over a fifth of the levels. It gave no value for 1 more. The tests of the method as it's run here weren't blind: the calculation, and our rules for which values count, were refined after results on those cases had been seen, though nothing was fitted to them."}, "values": {"host_band_gap_eV": 6.6, "stable_charges": [2, 0], "further_charges_may_be_stable": true, "transition_levels": [{"charges": "+2/0", "above_valence_band_eV": 4.3, "below_conduction_band_eV": 2.3}]}}, "DD-RSH-CAM": {"method": {"name": "DD-RSH-CAM supercell at one k-point, with the atoms relaxed from where r²SCAN left them after a search in PBEsol, and corrected for its size, with r²SCAN's changes of energy in a larger supercell of 160 atoms", "program": "Our DFT code, after the semilocal runs in VASP 6.6.1, with our own scripts for the search, the relaxations and the size correction", "known_error": "As it's run here, against 9 measured levels of interstitials (all in Si or Ge), this method was 0.23 eV off on average, or 20% of the gap (54% at worst), and mostly too high, where guessing mid-gap is 26% off. Any that it didn't find in the gap (2) count as at its edge. That missed our pass mark, since it lacked over a fifth of the levels. It gave no value for 1 more. The tests of the method as it's run here weren't blind: the calculation, and our rules for which values count, were refined after results on those cases had been seen, though nothing was fitted to them."}, "values": {"host_band_gap_eV": 8.13, "stable_charges": [2, 0], "further_charges_may_be_stable": true, "transition_levels": [{"charges": "+2/0", "above_valence_band_eV": 5.49, "below_conduction_band_eV": 2.64}]}}}, "formation_energy_from_the_elements_in_mid_gap": {"about": "The guest comes from its element at 0 K, and any atom that it replaces returns to its own, so no compound limits their chemical potentials. The Fermi level is in the middle of HSE06's gap, and each method has its own lowest charge there. The elements have r²SCAN's structures and magnetic orders in each method, but for weak moments and moves worth under 0.05 eV, and any change that r²SCAN found in a larger supercell is added in each. Unless it's noted otherwise, the r²SCAN and rev-vdW-DF2 values are VASP's, shifted by our DFT code's difference from it on single points in r²SCAN. The HSE06 value comes from the same code and supercells as its levels, with no dispersion forces. The rev-vdW-DF2 value comes from single points in VASP on r²SCAN's structures and spins, at each charge within 0.5 eV of the lowest in r²SCAN. HSE06's and rev-vdW-DF2's formation energies haven't been checked against measurements.", "r²SCAN": {"program": "VASP, shifted towards our DFT code", "charge": 2, "energy_eV": 1.14}, "HSE06": {"program": "our DFT code", "charge": 2, "energy_eV": 1.45, "by_charge_with_fermi_level_at_valence_band_top_eV": {"+2": -5.15, "0": 3.44}}, "rev-vdW-DF2": {"program": "VASP, shifted towards our DFT code", "charge": 2, "energy_eV": 0.99}, "agreement": {"on_the_sign": "they agree", "spread_eV": 0.46, "spread_as_percent_of_the_mean_size": 39}}, "explaining_quantities": {"about": "These are for the first supercell, and the charges that came out stable, except those whose energy is only an estimate. Each functional relaxes from the last one's structure, and stops once it's predicted to gain under 8 meV more (16 in r²SCAN, after its first step), so distances may be a few hundredths of an Å off its own minimum, or still the last one's. One k-point can split bonds that should be equal, by as much as 6% for a soft centre in a narrow gap, and so a splitting of that size doesn't show a real distortion. A guest's move off its site may be false too. Orbitals are Kohn–Sham ones at the supercell's one k-point, which misses the band edges, and count from that functional's own valence-band top with no correction for the cell's charge, so they aren't transition levels. The nearest atoms needn't all be bonded.", "host_band_edges_on_r²SCAN's_structure_with_the_mean_potentials_aligned": {"r²SCAN": {"valence_band_top_eV": 0.0, "conduction_band_bottom_eV": 5.63}, "HSE06": {"valence_band_top_eV": -0.72, "conduction_band_bottom_eV": 5.9}}, "host_static_permittivity_in_r²SCAN_principal_values": [5.4, 6.1, 6.5], "r²SCAN": {"moments_and_shares": "within VASP's atomic spheres", "by_charge": {"+2": {"no_atom_moved_in_this_functional": true, "nearest_atoms_Å": {"O": [2.15, 2.23, 2.39], "N": [2.27, 2.27]}, "largest_move_of_a_host_atom_Å": 0.27, "the_cell's_moment_μB": 0, "highest_filled_orbital": {"eV": -0.25, "percent_on_the_guest": 0}, "lowest_empty_orbital": {"eV": 5.45, "percent_on_the_guest": 24}}, "0": {"nearest_atoms_Å": {"O": [1.91, 2.17, 2.24], "N": [2.29, 2.3]}, "largest_move_of_a_host_atom_Å": 1.27, "the_cell's_moment_μB": 0, "highest_filled_orbital": {"eV": 2.03, "percent_on_the_guest": 1}, "lowest_empty_orbital": {"eV": 5.35, "percent_on_the_guest": 2}}, "-2": {"is_settled": false, "nearest_atoms_Å": {"O": [2.18, 2.28], "N": [2.17]}, "largest_move_of_a_host_atom_Å": 1.32, "the_cell's_moment_μB": 0, "highest_filled_orbital": {"eV": 2.39, "percent_on_the_guest": 0}, "lowest_empty_orbital": {"eV": 5.29, "percent_on_the_guest": 1}}, "-3": {"is_settled": false, "nearest_atoms_Å": {"N": [1.95, 1.98, 2.04]}, "largest_move_of_a_host_atom_Å": 2.94, "the_cell's_moment_μB": 1, "moment_on_the_guest_μB": 0.0, "highest_filled_orbital": {"eV": 3.57, "percent_on_the_guest": 0}, "lowest_empty_orbital": {"eV": 5.08, "percent_on_the_guest": 0}}, "-4": {"is_settled": false, "nearest_atoms_Å": {"N": [1.95, 1.98, 2.02]}, "largest_move_of_a_host_atom_Å": 2.85, "the_cell's_moment_μB": 0, "highest_filled_orbital": {"eV": 3.45, "percent_on_the_guest": 0}, "lowest_empty_orbital": {"eV": 6.03, "percent_on_the_guest": 0}}}}, "HSE06": {"moments_and_shares": "Hirshfeld's and Voronoi's, in our DFT code", "by_charge": {"+2": {"nearest_atoms_Å": {"O": [2.14, 2.24, 2.38], "N": [2.27, 2.27]}, "largest_move_of_a_host_atom_Å": 0.28, "the_cell's_moment_μB": 0, "highest_filled_orbital": {"eV": -0.27, "percent_on_the_guest": 0}, "lowest_empty_orbital": {"eV": 6.36, "percent_on_the_guest": 22}}, "0": {"nearest_atoms_Å": {"O": [1.91, 2.17, 2.24], "N": [2.3, 2.3]}, "largest_move_of_a_host_atom_Å": 1.26, "the_cell's_moment_μB": 0, "highest_filled_orbital": {"eV": 2.22, "percent_on_the_guest": 1}, "lowest_empty_orbital": {"eV": 6.31, "percent_on_the_guest": 2}}, "-2": {"is_settled": false, "nearest_atoms_Å": {"O": [2.18, 2.29], "N": [2.17]}, "largest_move_of_a_host_atom_Å": 1.31, "the_cell's_moment_μB": 0, "highest_filled_orbital": {"eV": 2.67, "percent_on_the_guest": 0}, "lowest_empty_orbital": {"eV": 6.27, "percent_on_the_guest": 1}}, "-3": {"is_settled": false, "nearest_atoms_Å": {"N": [1.95, 1.98, 2.04]}, "largest_move_of_a_host_atom_Å": 2.96, "the_cell's_moment_μB": 1, "moment_on_the_guest_μB": 0.01, "highest_filled_orbital": {"eV": 3.86, "percent_on_the_guest": 0}, "lowest_empty_orbital": {"eV": 5.8, "percent_on_the_guest": 0}}, "-4": {"is_settled": false, "nearest_atoms_Å": {"N": [1.95, 1.98, 2.02]}, "largest_move_of_a_host_atom_Å": 2.86, "the_cell's_moment_μB": 0, "highest_filled_orbital": {"eV": 3.57, "percent_on_the_guest": 1}, "lowest_empty_orbital": {"eV": 6.89, "percent_on_the_guest": 1}}}}, "DD-RSH-CAM": {"moments_and_shares": "Hirshfeld's and Voronoi's, in our DFT code", "by_charge": {"+2": {"nearest_atoms_Å": {"O": [2.19, 2.28, 2.35], "N": [2.29, 2.29]}, "largest_move_of_a_host_atom_Å": 0.31, "the_cell's_moment_μB": 0, "highest_filled_orbital": {"eV": -0.29, "percent_on_the_guest": 0}, "lowest_empty_orbital": {"eV": 7.85, "percent_on_the_guest": 25}}, "0": {"nearest_atoms_Å": {"O": [1.89, 2.19, 2.28], "N": [2.32, 2.33]}, "largest_move_of_a_host_atom_Å": 1.28, "the_cell's_moment_μB": 0, "highest_filled_orbital": {"eV": 2.43, "percent_on_the_guest": 1}, "lowest_empty_orbital": {"eV": 7.97, "percent_on_the_guest": 2}}, "-3": {"is_settled": false, "nearest_atoms_Å": {"N": [1.95, 1.97, 2.03]}, "largest_move_of_a_host_atom_Å": 2.94, "the_cell's_moment_μB": 1, "moment_on_the_guest_μB": 0.01, "highest_filled_orbital": {"eV": 4.38, "percent_on_the_guest": 0}, "lowest_empty_orbital": {"eV": 7.73, "percent_on_the_guest": 0}}, "-4": {"is_settled": false, "nearest_atoms_Å": {"N": [1.94, 1.98, 2.02]}, "largest_move_of_a_host_atom_Å": 2.79, "the_cell's_moment_μB": 0, "highest_filled_orbital": {"eV": 4.13, "percent_on_the_guest": 2}, "lowest_empty_orbital": {"eV": 8.7, "percent_on_the_guest": 1}}}}}, "structure": {"host": {"relaxed_in": "r²SCAN", "relaxed_by": "our DFT code", "cell": {"a": 8.885, "b": 5.501, "c": 4.856}, "sites": [["Si", "8b", 0.1768, 0.1507, 0], ["O", "4a", 0, 0.2111, 0.0515], ["N", "8b", 0.2182, 0.1241, 0.6551]], "starting_structure": "a measured one from the Crystallography Open Database"}, "defect_in_r²SCAN": {"supercell_vectors_Å": [[8.885, -5.501, 0.0], [-8.885, -5.501, 0.0], [0.0, -5.501, -9.712]], "the_16_nearest_atoms_from_the_guest_by_charge_Å": {"+2": [["O", 0.0, -2.15, 0.0], ["O", 0.0, 0.75, -2.1], ["N", -1.86, 1.19, 0.53], ["N", 1.86, 1.19, 0.53], ["O", 0.0, 0.66, 2.29], ["Si", -2.96, 0.01, -0.18], ["N", -2.5, -1.48, 0.6], ["Si", 2.96, 0.01, -0.18], ["N", 2.5, -1.48, 0.6], ["Si", -1.6, 1.1, 2.28], ["Si", 1.6, 1.1, 2.27], ["O", 0.0, 3.05, 0.08], ["N", -2.49, -0.15, -1.83], ["N", 2.49, -0.15, -1.82], ["Si", 1.59, -2.73, -0.18], ["Si", -1.59, -2.73, -0.18]], "0": [["O", -0.01, 0.15, 1.91], ["O", -0.01, 2.17, 0.0], ["O", -0.01, -0.86, -2.06], ["N", 1.75, -1.33, 0.63], ["N", -1.77, -1.33, 0.63], ["Si", 2.87, -0.17, -0.03], ["N", 2.45, 1.35, 0.7], ["Si", -2.89, -0.16, -0.03], ["Si", 1.16, -1.13, 2.42], ["Si", -1.18, -1.12, 2.42], ["N", -2.48, 1.36, 0.69], ["N", 2.46, 0.02, -1.71], ["N", -2.48, 0.02, -1.71], ["Si", 1.6, 2.63, -0.08], ["Si", -1.62, 2.63, -0.08], ["Si", 1.58, -1.24, -2.48]], "-2, not settled": [["O", -0.43, -0.01, 1.88], ["N", 1.44, 1.44, 0.75], ["O", -0.4, -2.14, 0.12], ["O", -0.48, 1.02, -1.98], ["N", 1.86, 0.02, -1.55], ["N", 2.07, -1.24, 0.8], ["N", -2.25, 1.49, 0.75], ["Si", 1.23, -2.53, 0.05], ["Si", 0.77, 1.22, 2.47], ["Si", 2.85, 0.34, 0.17], ["Si", 1.14, 1.33, -2.36], ["Si", -1.59, 1.24, 2.46], ["Si", 1.13, 2.98, 0.06], ["N", -2.88, -1.25, 0.8], ["Si", -2.04, -2.55, 0.04], ["Si", -3.27, 0.28, 0.08]], "-3, not settled": [["O", 1.62, 0.48, 0.77], ["N", -0.52, -0.31, -1.86], ["N", -1.41, 1.11, 0.83], ["N", -0.33, -1.84, 0.8], ["Si", 1.2, -2.67, -0.19], ["Si", -1.5, 0.92, -2.4], ["Si", 3.01, -0.03, 0.23], ["Si", -1.59, 2.57, 0.06], ["Si", -0.17, -1.77, 2.49], ["Si", -1.6, 0.96, 2.46], ["Si", -0.28, -1.83, -2.49], ["N", -1.12, 2.44, -1.62], ["Si", -1.41, -2.92, 0.01], ["N", -0.65, -0.28, 3.23], ["N", 3.21, -0.21, -1.49], ["N", -1.32, -3.03, -1.72]], "-4, not settled": [["O", 1.63, 0.52, 0.74], ["N", -0.51, -0.29, -1.86], ["N", -1.38, 1.14, 0.85], ["N", -0.34, -1.8, 0.85], ["Si", 1.07, -2.62, -0.36], ["Si", -1.48, 0.92, -2.4], ["Si", -0.18, -1.91, -2.3], ["Si", 3.01, 0.0, 0.2], ["Si", -1.58, 2.59, 0.06], ["Si", -0.15, -1.76, 2.5], ["Si", -1.57, 0.98, 2.47], ["N", -1.11, 2.46, -1.62], ["Si", -1.31, -2.91, -0.07], ["N", -0.64, -0.28, 3.24], ["N", 3.19, -0.21, -1.52], ["O", 1.42, -1.96, 2.9]]}}}, "notes": {"on all the methods": ["Charges from +2 to −4 were calculated, in a supercell of 80 atoms whose images lie 10.4 Å apart. There, at one mean-value k-point, away from Γ, VASP relaxed 107 defect structures with PBEsol, and then, with r²SCAN, the best at each charge that the defect held. A relaxation stops, often at its first step in the second functional, once it is predicted to gain under 4 meV more in the first or 8 meV in the second (16 after its first step), and that gain is counted. One that runs out of steps may have up to 50 meV left. The size correction (after Kumagai and Oba) uses a static permittivity of 5.4 to 6.5 by axis. Of the structures in PBEsol, 56 began from random places, at charges of +2, +1, 0, −1, −2 and −3, and one of these came to no usable end. Where PBEsol left other forms near the best there, the lowest few were relaxed in r²SCAN too. Last, six in PBEsol began from the best structure of a nearby charge. That stage, with its finds carried to nearby charges, lowered the first supercell's own state by 1.18 eV at 0, 0.07 eV at −1, 0.73 eV at −2, 1.02 eV at −3 and 2.70 eV at −4. Since the first supercell's size can decide between close structures, one more of them, at a charge of −2, was relaxed in r²SCAN in a larger one too. No clearly lower state came of that.", "Only its likeliest places and some random ones were calculated, so a lower one may have been missed.", "A guest that takes a host atom's site, and leaves that atom between the others, can count as this defect too, but the search often misses such forms. The values aren't compared with those of the two as separate defects, which may cost less.", "At a charge of −3 and −4 it has in effect taken one Si's site in the first supercell, so the atom without a site is the host's.", "Only the nearest neighbours are listed, so longer bonds may be left out.", "Every value leaves out spin–orbit coupling, which in r²SCAN hardly changes the host's gap.", "The host was relaxed with its symmetry kept. On a coarser k-mesh that both codes took, VASP's gap with the supercell's PAW files differs from our DFT code's in HSE06 by +0.005 eV (+0.1%), and in DD-RSH-CAM by +0.015 eV (+0.2%).", "DD-RSH-CAM's share of exact exchange comes from the electronic permittivity in r²SCAN, and wasn't made self-consistent. Fitted to the screening in the random-phase approximation on r²SCAN's bands, its inverse range is 1.41 Å⁻¹.", "The search can still miss a lower structure. In 91 settled defects of a random sample, twelve further random starting structures at each charge that they held lowered the least energy at some Fermi level by over 0.1 eV in 11, in r²SCAN's first supercell. The median of those falls was 0.4 eV (17% of the gap), and the largest 1.9 eV. Counting unstable charges too, 27 of 424 states fell by over 0.1 eV. This record's values include no such further random structures.", "At a charge of −1, the stage with random starts replaced the search's earlier state, for a gain of under 0.5 eV. That earlier state didn't go on to any larger supercell or hybrid, where it could be the lower. ", "To scale any error here, 0.1 eV is 1.5% of this crystal's gap in HSE06. The tests and other runs of ours that the methods' notes cite mostly used earlier builds of the programs."], "on r²SCAN": ["Aligned by the mean electrostatic potential, HSE06's valence-band top lies 0.72 eV below r²SCAN's, and its conduction-band bottom 0.27 eV above r²SCAN's, whose gap is 5.63 eV with the supercell's settings. Unless it is said below, a deep level stays put while those edges move, so its depth changes by that edge's shift.", "With r²SCAN, VASP also relaxed the states that are stable or nearly so in a larger supercell, of 160 atoms whose images lie 13.2 Å apart, and corrected them likewise. That changed their energies by +0.01 eV at +2, −0.02 eV at +1, +0.01 eV at 0, +0.07 eV at −1, +0.02 eV at −2, +0.05 eV at −3 and −0.10 eV at −4. The results include those changes, while the structures and the relaxation that follows a capture are the first cell's. Any other charge takes the change of the nearest one that was repeated. Counting from the valence-band top, the first cell alone gave (+2/0) at 4.31 eV; (0/−2) at 5.83 eV; (−2/−3) at 6.05 eV; (−3/−4) at 6.56 eV. Not all of that is settled. A still larger cell might move (−3/−4) by up to as much again, either way.", "The level (+2/0) takes more than one electron at once (negative U), and there the charge +1 lies 0.54 eV higher.", "At a charge of +2, it has 3 O at 2.15 to 2.39 Å and 2 N at 2.27 Å. At a charge of 0, it has 3 O at 1.91 to 2.24 Å and 2 N at 2.30 Å, and one O atom has moved 1.3 Å towards it.", "From its element at 0 K, whatever else that would form, it costs 1.45 eV less.", "The following capture's numbers are only for information, and aren't settled, since the energy of one of its two charges isn't. At a charge of −2 the defect can capture a hole from the valence-band top, which frees 5.76 eV. The atoms then move, by 6.6 amu^½ Å in mass-weighted distance, and give 2.47 eV to phonons, so the emission peaks at 3.29 eV. Of that relaxation, 0.19 eV is the correction for the cell's size, mostly for the ions' polarisation beyond it. The motion and its forces are only those within the cell. Any error in HSE06's gap passes into these energies. So this capture's relaxation probably includes a step from one well to another, which one pair of parabolas doesn't describe, and no phonon energy, Huang–Rhys factor, barrier or width is given. This capture is at the level (−1/−2), 5.76 eV above the valence-band top and 0.85 eV below the conduction-band bottom. That isn't among the levels above, since the state at a charge of −1 misses being stable by 0.07 eV where it comes nearest. In that state, with one unpaired electron and 51% of the atoms' spin on two Si and one O, it has 3 O at 1.90 to 2.30 Å and 2 N at 2.25 Å, and one O atom has moved 1.3 Å towards it.", "At a charge of −2 or −3 or −4 the defect has more electrons than its kind usually holds. The extra electrons may be trapped on the host's atoms beside it, and no run shows whether they would be lower if trapped far away.", "A charge more negative than 0 would be unusual for this defect, and isn't counted. Whether a charge more negative than 0 is stable isn't known, since that turns on an energy that this method can't give.", "These numbers aren't settled, and are only for information. With the Fermi level at the valence-band top, the formation energy came out at 10.51 eV at a charge of −1, 16.27 eV at −2, 22.35 eV at −3 and 28.76 eV at −4. Counted from the valence-band top, the runs put the level (0/−2) at 5.83 eV, the level (−2/−3) at 6.08 eV and the level (−3/−4) at 6.41 eV.", "N₂ and O₂ are taken as no richer than at 1000 K and 1 bar, and all else is at 0 K. With the Fermi level less than 2.01 eV above the valence-band top its energy is below zero, so it would form until it had pushed the Fermi level back.", "The size correction reaches 1.6 eV in the first supercell, so the energy at a charge of +2 is less sure. HSE06 often makes so wide a gap too narrow, by a few tenths of an eV or, in the widest, by over 2 eV, so levels may lie further from one edge or both than is given, and one just inside the true gap may be missed. The edges' error also passes into the formation energies of charged states, and of those with a shallow or localised carrier.", "The chemical potentials rest on energies at 0 K in r²SCAN, by our DFT code, of the elements, the host and any competing phases, each relaxed within its symmetry and searched for lower magnetic states in small cells. Those phases were picked from lists of known and predicted crystals by earlier calculations and learned potentials' estimates, so one may have been missed. Unmeasured cells that seem to be only the host with a little of the guest weren't counted.", "Between the charges +2 and 0 this Mg's Bader charge changes by only 0.02 e, so the carriers that make that difference probably lie mostly on the host's atoms.", "Between the charges 0 and −2 this Mg's Bader charge changes by only 0.01 e, so the carriers that make that difference probably lie mostly on the host's atoms.", "Between the charges −2 and −3 this Mg's Bader charge changes by only 0.03 e, so the carriers that make that difference probably lie mostly on the host's atoms.", "Between the charges −3 and −4 this Mg's Bader charge changes by only 0.01 e, so the carriers that make that difference probably lie mostly on the host's atoms."], "on HSE06": ["Our DFT code then relaxed the perfect cell and seven of the defect's structures in HSE06, on the same lattice. The perfect cell's atoms hardly moved. The valence-band top and the gap of 6.60 eV are HSE06's by our DFT code for the crystal's own cell, whose atoms were relaxed likewise, but on a k-mesh and with its symmetry kept. That narrowed the gap by 0.02 eV.", "The study in r²SCAN has these doubts. A charge more negative than 0 would be unusual for this defect, and isn't counted. Whether a charge more negative than 0 is stable isn't known, since that turns on an energy that this method can't give. The hybrid started only from its structures, so a level beside a charge of −2 isn't settled here either.", "At each structure's end our DFT code searched for a lower electronic state, with the net spin free. The atoms were held in that search, so it can miss a state that is lower only once they have moved. For the states that count it found none more than 0.03 eV lower.", "With r²SCAN, VASP also relaxed the states that are stable or nearly so in a larger supercell, of 160 atoms whose images lie 13.2 Å apart, and corrected them likewise. That changed their energies by +0.01 eV at +2, −0.02 eV at +1, +0.01 eV at 0, +0.07 eV at −1, +0.02 eV at −2, +0.05 eV at −3 and −0.10 eV at −4. HSE06 wasn't run in that cell, and its energies at those charges are given the same changes. A still larger cell might move a level by up to as much again, either way. Any other charge takes the change of the nearest one that was repeated.", "As the Fermi level rises through the gap, the defect's charge seems to go from +2 to 0, then −2, then −3, then −4. (+2/0) lies 4.30 eV above the valence-band top and 2.30 eV below the conduction-band bottom. It takes more than one electron at once (negative U), and there the charge +1 lies 0.42 eV higher. (0/−2) isn't settled, and came out 5.81 eV above the valence-band top and 0.79 eV below the conduction-band bottom. It takes more than one electron at once, but there the charge −1 lies 0.08 eV higher, so near that a negative U isn't shown. (−2/−3) isn't settled, and came out 5.85 eV above the valence-band top and 0.74 eV below the conduction-band bottom. (−3/−4) isn't settled, and came out 6.33 eV above the valence-band top and 0.26 eV below the conduction-band bottom.", "Counting from the valence-band top, the study from r²SCAN's energies, in HSE06's gap of 6.62 eV on r²SCAN's structure, has (+2/0) at 4.31 eV; (0/−2) at 5.83 eV; (−2/−3) at 6.08 eV; (−3/−4) at 6.41 eV. Not all of that study's levels are settled.", "At a charge of +2, it has 3 O at 2.14 to 2.38 Å and 2 N at 2.27 Å. At a charge of 0, it has 3 O at 1.91 to 2.24 Å and 2 N at 2.30 Å, and one O atom has moved 1.3 Å towards it.", "The defect's own relaxation in HSE06 gained 0.01 eV at +2, 0.01 eV at +1, 0.01 eV at 0, 0.01 eV at −1, 0.01 eV at −2, 0.02 eV at −3 and 0.02 eV at −4.", "The following capture's numbers are only for information, and aren't settled, since one of its two states isn't counted as stable. At a charge of 0 the defect can capture a hole from the valence-band top, which frees 3.88 eV. The atoms then move, by 6.3 amu^½ Å in mass-weighted distance, and give 2.13 eV to phonons, so the emission peaks at 1.74 eV. Of that relaxation, 0.28 eV is the correction for the cell's size, mostly for the ions' polarisation beyond it. The motion and its forces are only those within the cell. By the forces that set off that motion, the phonons' mean energy is 66 meV, and so the Huang–Rhys factor is 32. That makes the band 0.88 eV wide at half its height in the cold, and 0.96 eV at 300 K. The two states' parabolas cross 0.36 eV up, which is the classical barrier to capture without light. Any error in HSE06's gap passes into these energies. This capture is at the level (+1/0), 3.88 eV above the valence-band top and 2.72 eV below the conduction-band bottom. That isn't among the levels above, since the state at a charge of +1 misses being stable by 0.42 eV where it comes nearest. In that state, with one unpaired electron and 38% of the atoms' spin on one Mg, it has 3 O at 2.27 to 2.68 Å and 2 N at 2.37 Å.", "That near the conduction-band bottom, and at so high a charge, (−3/−4) may not lie in the gap at all, given the error of the correction for the cell's size. At a charge of −2 or −3 or −4 the defect has more electrons than its kind usually holds. The extra electrons may be trapped on the host's atoms beside it, and no run shows whether they would be lower if trapped far away.", "HSE06 often makes so wide a gap too narrow, by a few tenths of an eV or, in the widest, by over 2 eV, so levels may lie further from one edge or both than is given, and one just inside the true gap may be missed."], "on DD-RSH-CAM": ["Our DFT code then relaxed the perfect cell and seven of the defect's structures in DD-RSH-CAM, on the same lattice. The perfect cell's atoms moved by up to 0.09 Å, which gained 0.27 eV, and the defect's structures were given the same moves beforehand. The valence-band top and the gap of 8.13 eV are DD-RSH-CAM's by our DFT code for the crystal's own cell, whose atoms were relaxed likewise, but on a k-mesh and with its symmetry kept. That narrowed the gap by 0.09 eV. DD-RSH-CAM's share of exact exchange falls from 100% at short range to 31% at long range, which is the inverse of the crystal's electronic permittivity, and is half way between at 0.3 Å.", "The study in r²SCAN has these doubts. A charge more negative than 0 would be unusual for this defect, and isn't counted. Whether a charge more negative than 0 is stable isn't known, since that turns on an energy that this method can't give. The hybrid started only from its structures, so a level beside a charge of −2 isn't settled here either.", "At each structure's end our DFT code searched for a lower electronic state, with the net spin free. The atoms were held in that search, so it can miss a state that is lower only once they have moved. For the states that count it found none more than 0.03 eV lower.", "With r²SCAN, VASP also relaxed the states that are stable or nearly so in a larger supercell, of 160 atoms whose images lie 13.2 Å apart, and corrected them likewise. That changed their energies by +0.01 eV at +2, −0.02 eV at +1, +0.01 eV at 0, +0.07 eV at −1, +0.02 eV at −2, +0.05 eV at −3 and −0.10 eV at −4. DD-RSH-CAM wasn't run in that cell, and its energies at those charges are given the same changes. A still larger cell might move a level by up to as much again, either way. Any other charge takes the change of the nearest one that was repeated.", "As the Fermi level rises through the gap, the defect's charge seems to go from +2 to 0, then −3, then −4. (+2/0) lies 5.49 eV above the valence-band top and 2.64 eV below the conduction-band bottom. It takes more than one electron at once, but there the charge +1 lies 0.08 eV higher, so near that a negative U isn't shown. (0/−3) isn't settled, and came out 6.80 eV above the valence-band top and 1.33 eV below the conduction-band bottom. It takes more than one electron at once (negative U), and there the charge −1 lies 0.21 eV higher and −2 lies 0.48 eV higher. (−3/−4) isn't settled, and came out 7.61 eV above the valence-band top and 0.52 eV below the conduction-band bottom.", "Counting from the valence-band top, the study from r²SCAN's energies, in HSE06's gap of 6.6 eV, has (+2/0) at 4.31 eV; (0/−2) at 5.83 eV; (−2/−3) at 6.08 eV; (−3/−4) at 6.41 eV. That puts (+2/0) 2.30 eV, (0/−2) 0.79 eV, (−2/−3) 0.54 eV and (−3/−4) 0.20 eV below HSE06's conduction-band bottom. Not all of that study's levels are settled.", "At a charge of +2, it has 3 O at 2.19 to 2.35 Å and 2 N at 2.29 Å. At a charge of 0, it has 3 O at 1.89 to 2.28 Å and 2 N at 2.32 Å, and one O atom has moved 1.3 Å towards it.", "At a charge of −2 it can rearrange, but the best such structure that was found misses being stable by 0.48 eV where it comes nearest: it has 2 O at 1.91 to 2.18 Å and 2 N at 2.15 to 2.34 Å, and 2 O atoms have moved 1.1 to 1.3 Å off their sites.", "The defect's own relaxation in DD-RSH-CAM gained 0.03 eV at +2, 0.04 eV at +1, 0.04 eV at 0, 0.05 eV at −1, 0.11 eV at −2, 0.13 eV at −3 and 0.15 eV at −4.", "The following capture's numbers are only for information, and aren't settled, since one of its two states isn't counted as stable. At a charge of 0 the defect can capture a hole from the valence-band top, which frees 5.41 eV. The atoms then move, by 6.5 amu^½ Å in mass-weighted distance, and give 2.69 eV to phonons, so the emission peaks at 2.71 eV. Of that relaxation, 0.28 eV is the correction for the cell's size, mostly for the ions' polarisation beyond it. The motion and its forces are only those within the cell. By the forces that set off that motion, the phonons' mean energy is 63 meV, and so the Huang–Rhys factor is 43. That makes the band 0.97 eV wide at half its height in the cold, and 1.06 eV at 300 K. The two states' parabolas cross 0.68 eV up, which is the classical barrier to capture without light. Any error in DD-RSH-CAM's gap passes into these energies. This capture is at the level (+1/0), 5.41 eV above the valence-band top and 2.72 eV below the conduction-band bottom. That isn't among the levels above, since the state at a charge of +1 misses being stable by 0.08 eV where it comes nearest. In that state, with one unpaired electron and 41% of the atoms' spin on one Mg, it has 3 O at 2.31 to 2.75 Å and 2 N at 2.33 Å.", "At a charge of −3 or −4 the defect has more electrons than its kind usually holds. The extra electrons may be trapped on the host's atoms beside it, and no run shows whether they would be lower if trapped far away.", "In our tests on oxides of Zn, Cd or main-group metals, DD-RSH-CAM's gap was usually wider than the measured one, in nine of them by 0.7 eV on average. So this gap may be too wide, and levels may lie nearer one edge or both than is given."]}, "run_times": ["HSE06 single point, with a search for lower states, in our DFT code, 2 runs (80 to 81 atoms): 12 to 14 s each on one H200.", "HSE06 relaxation, with a search for lower states, in our DFT code, 8 runs (80 to 81 atoms): 10 to 24 s each on one H200.", "HSE06 band edges of the host in our DFT code (10 atoms): 11 s on 16 vCPUs (AMD EPYC).", "HSE06 relaxation of the host's own cell in our DFT code (10 atoms): 100 s on 8 vCPUs (Intel Xeon).", "HSE06 band edges of the host in our DFT code (10 atoms): 27 s on 8 vCPUs (Intel Xeon).", "DD-RSH-CAM single point, with a search for lower states, in our DFT code, 2 runs (80 to 81 atoms): 16 s each on one H200.", "DD-RSH-CAM relaxation, with a search for lower states, in our DFT code, 8 runs (80 to 81 atoms): 15 to 38 s each on one H200.", "DD-RSH-CAM band edges of the host in our DFT code (10 atoms): 16 s on 16 vCPUs (AMD EPYC).", "DD-RSH-CAM relaxation of the host's own cell in our DFT code (10 atoms): 52 s on 8 vCPUs (AMD EPYC).", "DD-RSH-CAM band edges of the host in our DFT code (10 atoms): 79 s on 8 vCPUs (Intel Xeon).", "HSE06 relaxation, with a search for lower states, in our DFT code (81 atoms): 338 s on 8 vCPUs (AMD EPYC).", "DD-RSH-CAM relaxation, with a search for lower states, in our DFT code (81 atoms): 581 s on 8 vCPUs (AMD EPYC).", "HSE06 single point of a reference in our DFT code (2 atoms): 24 s on 8 vCPUs (AMD EPYC).", "r²SCAN single point, with a search for lower states, in our DFT code, 6 runs (80 to 81 atoms): 29 to 62 s each on 8 vCPUs (AMD EPYC).", "r²SCAN single point of a reference in our DFT code (2 atoms): 4 s on 8 vCPUs (AMD EPYC).", "G₀W₀ of the host in our DFT code (10 atoms): 10 s on 16 vCPUs (AMD EPYC).", "G₀W₀ of a doped supercell in our DFT code, 4 runs (81 atoms): 47 to 153 s each on 16 vCPUs (AMD EPYC, Intel Xeon)."]}